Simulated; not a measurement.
{"series": "Capture at the levels of Be_Al in α-Al₂O₃", "what_changes": "the charge", "about": "These values are gathered from the members' own records, and the series may have further members that aren't given here. A pair of members is compared in the methods that have both. The methods disagree on it if two put it in opposite orders, each by more than any stated margin, and it's otherwise too close to tell if one is within that margin. Signs are counted likewise. A percentage is null where the mean size is within the margin. Agreement between methods doesn't show that they're right.", "quantities": [{"quantity": "the level above the valence band, in eV", "methods_and_checks": ["DFT, in supercells of 120 to 224 sites, with the screened hybrid HSE06, r²SCAN with 1/ε∞ of exact exchange (DD-r²SCAN), the middle-range hybrid HISS and plain r²SCAN. Each has its own band edges and its own curves, along the line between the two charges' minima. A small v is a vacancy. HSE06's levels passed their lab check, missing 55 measured ones, mostly in Si, Ge and GaN, by 0.13 eV on average (10% of the gap), while HISS's and r²SCAN's failed it. HSE06's differences within a host missed by 0.14 eV, nearly their own mean size, its only three in oxides were about 0.4 eV too shallow, and no gate oxide or silicon nitride was checked."], "members": [{"member": "(+2/+1)", "note": "Its own record has further notes. It's outside the gap in r²SCAN.", "HSE06": 0.39, "DD-r²SCAN": 1.45, "HISS": 0.89, "r²SCAN": -0.22}, {"member": "(+1/0)", "note": "Its own record has further notes.", "HSE06": 0.83, "DD-r²SCAN": 1.9, "HISS": 1.35, "r²SCAN": 0.21}, {"member": "(0/-1)", "HSE06": 1.18, "DD-r²SCAN": 2.26, "HISS": 1.71, "r²SCAN": 0.55}], "agreement": {"margin": 0.03, "all methods": {"on_each_pair's_order": {"agree": 3, "disagree": 0}}, "DD-r²SCAN against HSE06": {"on_each_member's_sign": {"agree": 3, "disagree": 0}, "on_each_pair's_order": {"agree": 3, "disagree": 0}, "mean_difference": 1.07, "mean_absolute_difference_as_percent_of_the_mean_size": 133.8, "mean_absolute_difference_in_changes_between_members_as_percent_of_their_mean_size": 2.5}, "HISS against HSE06": {"on_each_member's_sign": {"agree": 3, "disagree": 0}, "on_each_pair's_order": {"agree": 3, "disagree": 0}, "mean_difference": 0.517, "mean_absolute_difference_as_percent_of_the_mean_size": 64.6, "mean_absolute_difference_in_changes_between_members_as_percent_of_their_mean_size": 3.8}, "r²SCAN against HSE06": {"on_each_pair's_order": {"agree": 3, "disagree": 0}, "mean_difference": -0.62, "mean_absolute_difference_as_percent_of_the_mean_size": 77.5, "mean_absolute_difference_in_changes_between_members_as_percent_of_their_mean_size": 2.5}}}, {"quantity": "the mean of the two charges' relaxation energies, in eV", "methods_and_checks": ["DFT, in supercells of 120 to 224 sites, with the screened hybrid HSE06, r²SCAN with 1/ε∞ of exact exchange (DD-r²SCAN), the middle-range hybrid HISS and plain r²SCAN. Each has its own band edges and its own curves, along the line between the two charges' minima. A small v is a vacancy. These missed their lab check: 20 in HSE06, mostly in GaN, were too large by 0.17 eV on average (53% of their mean), as an offset and not a factor, though changes within a host were good to 28%."], "members": [{"member": "(+2/+1)", "note": "Its own record has further notes. HSE06's and r²SCAN's rest on an extended curve.", "HSE06": 1.1, "DD-r²SCAN": 1.53, "HISS": 1.52, "r²SCAN": 0.62}, {"member": "(+1/0)", "note": "Its own record has further notes. HSE06's and r²SCAN's rest on an extended curve.", "HSE06": 1.22, "DD-r²SCAN": 1.57, "HISS": 1.56, "r²SCAN": 0.75}, {"member": "(0/-1)", "note": "HSE06's and r²SCAN's rest on an extended curve.", "HSE06": 1.37, "DD-r²SCAN": 1.63, "HISS": 1.63, "r²SCAN": 0.98}], "agreement": {"margin": 0.03, "all methods": {"on_each_member's_sign": {"agree": 3, "disagree": 0}, "on_each_pair's_order": {"agree": 3, "disagree": 0}}, "DD-r²SCAN against HSE06": {"on_each_member's_sign": {"agree": 3, "disagree": 0}, "on_each_pair's_order": {"agree": 3, "disagree": 0}, "mean_difference": 0.347, "mean_absolute_difference_as_percent_of_the_mean_size": 28.2, "mean_absolute_difference_in_changes_between_members_as_percent_of_their_mean_size": 63.0}, "HISS against HSE06": {"on_each_member's_sign": {"agree": 3, "disagree": 0}, "on_each_pair's_order": {"agree": 3, "disagree": 0}, "mean_difference": 0.34, "mean_absolute_difference_as_percent_of_the_mean_size": 27.6, "mean_absolute_difference_in_changes_between_members_as_percent_of_their_mean_size": 59.3}, "r²SCAN against HSE06": {"on_each_member's_sign": {"agree": 3, "disagree": 0}, "on_each_pair's_order": {"agree": 3, "disagree": 0}, "mean_difference": -0.447, "mean_absolute_difference_as_percent_of_the_mean_size": 36.3, "mean_absolute_difference_in_changes_between_members_as_percent_of_their_mean_size": 33.3}}}, {"quantity": "the classical barrier to capturing a hole, in eV, where the level is in the gap and the curves give one under 2.5", "methods_and_checks": ["DFT, in supercells of 120 to 224 sites, with the screened hybrid HSE06, r²SCAN with 1/ε∞ of exact exchange (DD-r²SCAN), the middle-range hybrid HISS and plain r²SCAN. Each has its own band edges and its own curves, along the line between the two charges' minima. A small v is a vacancy. These missed their lab check: half of 16 in HSE06 were 0.12 to 2.3 eV where the measured activation energy is under 0.09, so a high one doesn't show that the real capture is slow."], "members": [{"member": "(+2/+1)", "note": "Its own record has further notes.", "DD-r²SCAN": 0.0, "HISS": 0.07}, {"member": "(+1/0)", "note": "Its own record has further notes. HSE06's, DD-r²SCAN's and r²SCAN's rest on an extended curve.", "HSE06": 0.03, "DD-r²SCAN": 0.03, "HISS": 0.01}, {"member": "(0/-1)", "note": "HSE06's, DD-r²SCAN's, HISS's and r²SCAN's rest on an extended curve.", "HSE06": 0.0, "HISS": 0.01, "r²SCAN": 0.02}]}]}